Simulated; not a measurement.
{"subject": "A step of wet etching: the Si–H bond of Si(OSiH₃)(SiH₃)(OH)–H, attacked in water by OH⁻, with 3 further water molecules", "context": "The cluster is a free molecule that stands for one site of silicon with oxygen, with no lattice to hold it. The etchant is met in TMAH, KOH and ammonia baths. Clusters and etchants are crossed systematically, so this needn't be a workable etch, and one step's rate isn't a film's etch rate.", "cluster_smiles": "O[Si:1]([SiH3])(O[SiH3])[H:2]", "etchant_smiles": "[OH-:3]", "numbered_atoms": "1 is the centre, 2 leaves it, and 3 or an atom like it attacks. Protons on N, O, S and halogens are free to move, so the names are of the starting forms.", "total_charge": -1, "method": {"search": "A learned potential (OrbMol-v2), with a correction for the solvent that we fitted to DFT, searched at random for the complexes, intermediates and saddles, with protons passing directly or by way of the other molecules. It kept only paths on which the named etchant breaks the named bond, though a water may bind the centre too, and which leave the cluster's other bonds whole. So an attack by another of the molecules, on another bond or on a capping group may be faster. Most of that search ran on a quicker network that we taught to copy the potential, which then refined the lowest. All structures are closed shells, so no path by way of radicals, or of the solid's own electrons and holes, was searched.", "structures_and_vibrations": "B3LYP-D4 in PySCF, in a C-PCM continuum of water with SMD's radii (but at least 2 Å for metals), then converged the lowest candidates, followed each saddle downhill to both its ends by relaxations in short steps, and gave the vibrations, by differences of its forces. Its basis is def2-SVP on H to F, and def2-TZVP on heavier atoms without the main groups' f functions, with diffuse functions on N, chalcogens and halogens. Every structure, vibration and energy here is from DFT or beyond. ", "energies": "Final energies are single points by PySCF, in the def2-TZVPD basis with density fitting, in SMD's continuum of water at 25 °C, with SMD18's radii for Br and I and at least 2 Å for each metal. Elements past Kr have def2's scalar-relativistic core potentials, and there is no other relativity, no spin–orbit coupling and no counterpoise correction. The second continuum is C-PCM, with 1.2 times the van der Waals radii (1.32 Å for H, and at least 2.4 Å for metals) and no surface tensions. The values in a vacuum are on the same structures. There most ions with two or more negative charges don't bind their last electrons, which only the basis holds in. CCSD(T) is a composite estimate of its basis limit in a vacuum, with ωB97M-V's solvation energy added: Hartree–Fock in quadruple zeta, MP2's correlation extrapolated from triple and quadruple zeta (both by PySCF), and Psi4's DLPNO-CCSD(T) less its local MP2 in triple zeta, with its normal cut-offs, but for a tight one on pairs and looser ones on triples. The bases are jun-cc-pV(n+d)Z for H, B to F and Al to Cl, cc-pwCVnZ for the d block, and aug-cc-pwCVnZ less its highest diffuse shell for the heavier p block, with core potentials from Cu on. The d block's outer cores and the heavier p block's d shells are correlated, and other cores are frozen. On 14 small reactions of ours, the local approximation was 0.014 eV (0.6% of their mean size) from canonical CCSD(T) on average, and at most 0.04 eV (3%), and bound every complex a little too weakly. ωB97M-V was repeated in def2-QZVPPD, as a check of the basis. Psi4 repeated ωB97M-V as a second code, with PCMSolver's IEF-PCM on the same spheres, in the median of five tilings. It began from PySCF's orbitals in a small basis, and took from PySCF SMD's surface tensions and any core potentials' integrals.", "charges_and_bond_orders": "Charges, Wiberg's bond orders (both in intrinsic atomic orbitals) and frontier levels are ωB97M-V's in SMD. Atoms are numbered by their lines in that point's own structure, and angles are in degrees.", "free_energies": "A free energy adds to each method's energy the zero-point and thermal terms of a rigid rotor and harmonic oscillator, with Grimme's free-rotor entropy for soft modes, at 1 mol/L. Each state is the lowest arrangement that was found for it, with no symmetry number or entropy of conformers, so values are for one bond. Changes of conformer and of hydrogen bonds, the moves of protons away from an intermediate's centre or within the reactants' and products' complexes, and a metal's uptake of water are all taken to be fast.", "barriers_and_rates": "The barrier is the largest rise in free energy along the path, from the separate reactants, their complex, or any intermediate that is reached before that rise's top. B3LYP-D4, with estimated thermal terms, judges which minima off the path are so reached. But where such a minimum seemed deep enough to raise the barrier, and its way in lay within about 30 kJ/mol of that top, ωB97M-V at 25 °C settles it for all methods. Every method's barrier is along the path that is lowest by ωB97M-V, which needn't be its own lowest. Rates are Eyring's, with no tunnelling or recrossing. The continuum is that of pure water at 25 °C at every temperature, which is a rough stand-in for a hot or concentrated bath, and its own entropy is counted in the energy. Bringing molecules together costs a gas's entropy here, so a barrier from the separate reactants probably grows too fast with temperature, by roughly 15 kJ/mol in 100 K, and these rates give no reliable activation energy."}, "known_errors": "These calculations missed their check against measurements, in every method. On 31 measured rates of molecules in water, ωB97M-V's barriers are 13 kJ/mol (17%) off on average, which is over a hundredfold in rate. It orders 49 of 53 clearly different pairs of molecules' rates rightly, but its differences are about as far off as the measured ones are large. Against 19 etch rates of Si, Ge and their compounds, each taken as one site's barrier, it's 27 kJ/mol (30%) off, and orders only 16 of 21 clear pairs rightly, so it doesn't predict selectivities. Its 22 activation energies are 30 kJ/mol (51%) too low on average. No molecule tested an oxidation, fluoride's attack on Si, or any bond of Si or Ge but Si–O, and nothing tested HfO₂, ZrO₂, a low-k film or any III–V compound but AlN. For Si–Si and Si–H bonds, ωB97M-V's barriers are 4 kJ/mol (5%) off on average against five etch rates of silicon, in baths with no oxidant. Water's own path also runs in such a bath, so a barrier above water's doesn't mean that this etchant slows the step. In our own tests, three new searches in place of the one, with an earlier and less thorough way of following them up, moved 102 barriers by 4 kJ/mol (6%) on average, 13 of them by over 10, and by at most 26. Converging and vibrating the structures again in a triple-zeta basis on every atom moved 21 smaller cases' barriers by 1.2 kJ/mol (1.4%) on average, and by at most 4. The forces leave out the grid's response. Adding it, on a finer grid, moved 34 structures' free energies by 0.3 kJ/mol on average (0.4% of a typical barrier), and by at most 3.", "separate_reactants": {"about": "The zero of every level is the cluster alone at 1 mol/L, and the etchant together with its waters at 1 mol/L, each in the continuum.", "cluster": {"centre": "Si2", "centre's_charge": 1.25, "centre's_neighbours": [{"atoms": "Si2–H7", "group": "H, which leaves", "length_ang": 1.478, "bond_order": 0.89, "charge": -0.18}, {"atoms": "Si2–O1", "group": "OH", "length_ang": 1.656, "bond_order": 0.76, "charge": -0.91, "hydrogen_bonds_accepted": 0, "angle_from_the_leaving_atom": 104}, {"atoms": "Si2–Si3", "group": "SiH₃", "length_ang": 2.353, "bond_order": 0.93, "charge": 0.3, "angle_from_the_leaving_atom": 114}, {"atoms": "Si2–O4", "group": "O(Si)", "length_ang": 1.643, "bond_order": 0.72, "charge": -1.02, "hydrogen_bonds_accepted": 0, "angle_from_the_leaving_atom": 107}], "highest_filled_eV": -9.76, "lowest_empty_eV": 0.851}, "etchant_with_its_waters": {"molecules": "OH⁻ + 3 H₂O", "highest_filled_eV": -9.85}}, "mechanism": "associative: the centre takes a new group, and the bond breaks afterwards", "lowest_path_found": [{"point": "the reactants' complex", "molecules": "Si₃H₇O₂⁻ + 4 H₂O", "free_energy_at_25_C_kJ_per_mol": {"ωB97M-V": -15.1, "PBE0-D3(BJ)": -16.0, "r²SCAN-D4": -18.4, "LC-ωPBE-D3(BJ)": -11.2, "CCSD(T)": -16.7, "ωB97M-V in C-PCM": -15.1}, "energy_without_thermal_terms_by_ωB97M-V_kJ_per_mol": -82.9, "centre": "Si2", "centre's_charge": 1.22, "centre's_neighbours": [{"atoms": "Si2–H6", "group": "H, which leaves", "length_ang": 1.493, "bond_order": 0.85, "charge": -0.21}, {"atoms": "Si2–O1", "group": "O", "length_ang": 1.604, "bond_order": 0.92, "charge": -1.03, "hydrogen_bonds_accepted": 3, "angle_from_the_leaving_atom": 113}, {"atoms": "Si2–Si3", "group": "SiH₃", "length_ang": 2.359, "bond_order": 0.9, "charge": 0.27, "angle_from_the_leaving_atom": 110}, {"atoms": "Si2–O4", "group": "O(Si)", "length_ang": 1.67, "bond_order": 0.68, "charge": -1.02, "hydrogen_bonds_accepted": 0, "angle_from_the_leaving_atom": 104}]}, {"point": "saddle 1", "what": "Between the two ends of its descents, Si2–O9 forms, H11 moves from O10 to O1 and H21 moves from O9 to O10.", "unstable_mode_per_cm": "583i", "that_mode_mostly_changes": ["O9–H21", "O10–H21"], "free_energy_at_25_C_kJ_per_mol": {"ωB97M-V": 29.9, "PBE0-D3(BJ)": 28.9, "r²SCAN-D4": 21.9, "LC-ωPBE-D3(BJ)": 31.9, "CCSD(T)": 35.4, "ωB97M-V in C-PCM": 24.9}, "energy_without_thermal_terms_by_ωB97M-V_kJ_per_mol": -22.4, "centre": "Si2", "centre's_charge": 1.24, "centre's_neighbours": [{"atoms": "Si2–H6", "group": "H, which leaves", "length_ang": 1.482, "bond_order": 0.86, "charge": -0.2}, {"atoms": "Si2–O1", "group": "OH", "length_ang": 1.651, "bond_order": 0.75, "charge": -0.92, "hydrogen_bonds_accepted": 1, "angle_from_the_leaving_atom": 112}, {"atoms": "Si2–Si3", "group": "SiH₃", "length_ang": 2.343, "bond_order": 0.92, "charge": 0.31, "angle_from_the_leaving_atom": 114}, {"atoms": "Si2–O4", "group": "O(Si)", "length_ang": 1.66, "bond_order": 0.7, "charge": -1.02, "hydrogen_bonds_accepted": 0, "angle_from_the_leaving_atom": 104}, {"atoms": "Si2–O9", "group": "OH", "length_ang": 2.958, "bond_order": 0.06, "charge": -0.89, "hydrogen_bonds_accepted": 2, "angle_from_the_leaving_atom": 73}], "other_changing_bonds": [{"atoms": "O1–H11", "length_ang": 1.022, "bond_order": 0.66}, {"atoms": "O9–H21", "length_ang": 1.279, "bond_order": 0.38}, {"atoms": "O10–H11", "length_ang": 1.561, "bond_order": 0.18}, {"atoms": "O10–H21", "length_ang": 1.153, "bond_order": 0.49}]}, {"point": "intermediate 1", "what": "an adduct", "molecules": "Si₃H₉O₃⁻ + 3 H₂O", "free_energy_at_25_C_kJ_per_mol": {"ωB97M-V": -3.3, "PBE0-D3(BJ)": 4.3, "r²SCAN-D4": 0.6, "LC-ωPBE-D3(BJ)": 3.9, "CCSD(T)": 0.2, "ωB97M-V in C-PCM": -4.6}, "energy_without_thermal_terms_by_ωB97M-V_kJ_per_mol": -78.8, "centre": "Si2", "centre's_charge": 1.24, "centre's_neighbours": [{"atoms": "Si2–H6", "group": "H, which leaves", "length_ang": 1.498, "bond_order": 0.83, "charge": -0.23}, {"atoms": "Si2–O1", "group": "OH", "length_ang": 1.784, "bond_order": 0.55, "charge": -0.91, "hydrogen_bonds_accepted": 1, "angle_from_the_leaving_atom": 92}, {"atoms": "Si2–Si3", "group": "SiH₃", "length_ang": 2.355, "bond_order": 0.89, "charge": 0.27, "angle_from_the_leaving_atom": 123}, {"atoms": "Si2–O4", "group": "O(Si)", "length_ang": 1.867, "bond_order": 0.44, "charge": -1.03, "hydrogen_bonds_accepted": 1, "angle_from_the_leaving_atom": 89}, {"atoms": "Si2–O10", "group": "OH", "length_ang": 1.707, "bond_order": 0.66, "charge": -0.89, "hydrogen_bonds_accepted": 1, "angle_from_the_leaving_atom": 117}]}, {"point": "saddle 2", "what": "Between the two ends of its descents, Si2–H6 breaks.", "unstable_mode_per_cm": "253i", "that_mode_mostly_changes": ["Si2–H6"], "free_energy_at_25_C_kJ_per_mol": {"ωB97M-V": 26.3, "PBE0-D3(BJ)": 25.0, "r²SCAN-D4": 16.4, "LC-ωPBE-D3(BJ)": 36.2, "CCSD(T)": 35.8, "ωB97M-V in C-PCM": 20.5}, "energy_without_thermal_terms_by_ωB97M-V_kJ_per_mol": -44.4, "centre": "Si2", "centre's_charge": 1.44, "centre's_neighbours": [{"atoms": "Si2–H6", "group": "H, which leaves", "length_ang": 2.183, "bond_order": 0.23, "charge": -0.44}, {"atoms": "Si2–O1", "group": "OH", "length_ang": 1.661, "bond_order": 0.73, "charge": -0.92, "hydrogen_bonds_accepted": 0, "angle_from_the_leaving_atom": 85}, {"atoms": "Si2–Si3", "group": "SiH₃", "length_ang": 2.322, "bond_order": 0.9, "charge": 0.28, "angle_from_the_leaving_atom": 69}, {"atoms": "Si2–O4", "group": "O(Si)", "length_ang": 1.691, "bond_order": 0.62, "charge": -1.03, "hydrogen_bonds_accepted": 0, "angle_from_the_leaving_atom": 174}, {"atoms": "Si2–O10", "group": "OH", "length_ang": 1.662, "bond_order": 0.73, "charge": -0.93, "hydrogen_bonds_accepted": 0, "angle_from_the_leaving_atom": 85}]}, {"point": "intermediate 2", "what": "an intermediate with the bond broken and a new group on the centre", "molecules": "Si₃H₈O₃ + H⁻ + 3 H₂O", "free_energy_at_25_C_kJ_per_mol": {"ωB97M-V": 9.2, "PBE0-D3(BJ)": 6.3, "r²SCAN-D4": -3.5, "LC-ωPBE-D3(BJ)": 17.2, "CCSD(T)": 18.5, "ωB97M-V in C-PCM": 1.9}, "energy_without_thermal_terms_by_ωB97M-V_kJ_per_mol": -56.2, "centre": "Si2", "centre's_charge": 1.51, "centre's_neighbours": [{"atoms": "Si2–H6", "group": "H, which leaves", "length_ang": 3.476, "bond_order": 0, "charge": -0.53}, {"atoms": "Si2–O1", "group": "OH", "length_ang": 1.633, "bond_order": 0.81, "charge": -0.96, "hydrogen_bonds_accepted": 0, "angle_from_the_leaving_atom": 37}, {"atoms": "Si2–Si3", "group": "SiH₃", "length_ang": 2.339, "bond_order": 0.92, "charge": 0.31, "angle_from_the_leaving_atom": 144}, {"atoms": "Si2–O4", "group": "O(Si)", "length_ang": 1.651, "bond_order": 0.68, "charge": -1.02, "hydrogen_bonds_accepted": 0, "angle_from_the_leaving_atom": 97}, {"atoms": "Si2–O10", "group": "OH", "length_ang": 1.643, "bond_order": 0.78, "charge": -0.94, "hydrogen_bonds_accepted": 0, "angle_from_the_leaving_atom": 85}]}, {"point": "saddle 3", "what": "Between the two ends of its descents, H11 moves from O1 to H6.", "unstable_mode_per_cm": "1031i", "that_mode_mostly_changes": ["H6–H11", "O1–H11"], "free_energy_at_25_C_kJ_per_mol": {"ωB97M-V": 7.5, "PBE0-D3(BJ)": 3.8, "r²SCAN-D4": -8.9, "LC-ωPBE-D3(BJ)": 15.9, "CCSD(T)": 16.7, "ωB97M-V in C-PCM": 2.6}, "energy_without_thermal_terms_by_ωB97M-V_kJ_per_mol": -51.6, "note": "By ωB97M-V, with the thermal terms, it lies under a neighbouring minimum, and so is no barrier from that side.", "centre": "Si2", "centre's_charge": 1.5, "centre's_neighbours": [{"atoms": "Si2–H6", "group": "H, which leaves", "length_ang": 3.394, "bond_order": 0, "charge": -0.45}, {"atoms": "Si2–O1", "group": "OH", "length_ang": 1.617, "bond_order": 0.87, "charge": -1.0, "hydrogen_bonds_accepted": 0, "angle_from_the_leaving_atom": 35}, {"atoms": "Si2–Si3", "group": "SiH₃", "length_ang": 2.342, "bond_order": 0.91, "charge": 0.3, "angle_from_the_leaving_atom": 144}, {"atoms": "Si2–O4", "group": "O(Si)", "length_ang": 1.659, "bond_order": 0.66, "charge": -1.03, "hydrogen_bonds_accepted": 0, "angle_from_the_leaving_atom": 99}, {"atoms": "Si2–O10", "group": "OH", "length_ang": 1.651, "bond_order": 0.76, "charge": -0.94, "hydrogen_bonds_accepted": 0, "angle_from_the_leaving_atom": 87}], "other_changing_bonds": [{"atoms": "O1–H11", "length_ang": 1.153, "bond_order": 0.48}, {"atoms": "H6–H11", "length_ang": 1.106, "bond_order": 0.4}]}, {"point": "the products' complex", "molecules": "Si₃H₇O₃⁻ + H₂ + 3 H₂O", "free_energy_at_25_C_kJ_per_mol": {"ωB97M-V": -104.1, "PBE0-D3(BJ)": -95.8, "r²SCAN-D4": -110.3, "LC-ωPBE-D3(BJ)": -95.8, "CCSD(T)": -103.8, "ωB97M-V in C-PCM": -107.7}, "energy_without_thermal_terms_by_ωB97M-V_kJ_per_mol": -149.0, "centre": "Si2", "centre's_charge": 1.54, "centre's_neighbours": [{"atoms": "Si2–H6", "group": "H₂, which leaves", "length_ang": 4.609, "bond_order": 0, "charge": 0.0}, {"atoms": "Si2–O1", "group": "O", "length_ang": 1.592, "bond_order": 0.95, "charge": -1.09, "hydrogen_bonds_accepted": 2}, {"atoms": "Si2–Si3", "group": "SiH₃", "length_ang": 2.353, "bond_order": 0.85, "charge": 0.21}, {"atoms": "Si2–O4", "group": "O(Si)", "length_ang": 1.662, "bond_order": 0.67, "charge": -1.02, "hydrogen_bonds_accepted": 0}, {"atoms": "Si2–O10", "group": "OH", "length_ang": 1.661, "bond_order": 0.72, "charge": -0.94, "hydrogen_bonds_accepted": 0}], "imaginary_modes_counted_as_real_per_cm": ["37i"]}], "barrier": {"at_25_C_kJ_per_mol": {"ωB97M-V": 45.0, "PBE0-D3(BJ)": 44.9, "r²SCAN-D4": 40.3, "LC-ωPBE-D3(BJ)": 47.4, "CCSD(T)": 52.5, "ωB97M-V in C-PCM": 40.0}, "range_over_the_methods_kJ_per_mol": 12.5, "that_range_as_percent_of_ωB97M-V's_barrier": 28, "by_ωB97M-V_it_runs": "from the reactants' complex to saddle 1", "its_parts_by_ωB97M-V_kJ_per_mol": {"energy_in_a_vacuum": 49.5, "the_continuum": 11.0, "zero_point_energy": -15.5, "thermal_enthalpy": -1.3, "minus_T_times_entropy": 1.3}, "the_same_rise_by_the_structures'_B3LYP-D4_kJ_per_mol": 44.9, "the_same_rise_in_repeats_kJ_per_mol": {"ωB97M-V/def2-QZVPPD": 46.5, "ωB97M-V by Psi4": 45.1}}, "rates": [{"celsius": 25, "barrier_by_ωB97M-V_kJ_per_mol": 45.0, "log10_of_the_rate_per_second_with_1_mol_per_L_of_etchant": {"ωB97M-V": 4.9, "PBE0-D3(BJ)": 4.9, "r²SCAN-D4": 5.7, "LC-ωPBE-D3(BJ)": 4.5, "CCSD(T)": 3.6, "ωB97M-V in C-PCM": 5.8}, "log10_of_the_dilute_rate_constant_from_the_separate_reactants_by_ωB97M-V_L_per_mol_s": 7.6}, {"celsius": 80, "barrier_by_ωB97M-V_kJ_per_mol": 45.2, "log10_of_the_rate_per_second_with_1_mol_per_L_of_etchant": {"ωB97M-V": 6.2, "PBE0-D3(BJ)": 6.2, "r²SCAN-D4": 6.9, "LC-ωPBE-D3(BJ)": 5.6, "CCSD(T)": 4.8, "ωB97M-V in C-PCM": 6.9}}], "another_path": {"mechanism": "associative: the centre takes a new group, and the bond breaks afterwards", "points": ["the reactants' complex", "saddle 1", "intermediate 1", {"point": "saddle 4", "what": "Between the two ends of its descents, Si2–H6 breaks, H20 moves from O8 to H6 and H22 moves from O9 to O8.", "unstable_mode_per_cm": "195i", "that_mode_mostly_changes": ["Si2–H6"], "free_energy_at_25_C_kJ_per_mol": {"ωB97M-V": 26.1, "PBE0-D3(BJ)": 25.9, "r²SCAN-D4": 20.5, "LC-ωPBE-D3(BJ)": 34.4, "CCSD(T)": 37.7, "ωB97M-V in C-PCM": 20.2}, "energy_without_thermal_terms_by_ωB97M-V_kJ_per_mol": -43.6, "centre": "Si2", "centre's_charge": 1.45, "centre's_neighbours": [{"atoms": "Si2–H6", "group": "H, which leaves", "length_ang": 2.32, "bond_order": 0.15, "charge": -0.47}, {"atoms": "Si2–O1", "group": "OH", "length_ang": 1.666, "bond_order": 0.72, "charge": -0.94, "hydrogen_bonds_accepted": 0, "angle_from_the_leaving_atom": 172}, {"atoms": "Si2–Si3", "group": "SiH₃", "length_ang": 2.314, "bond_order": 0.92, "charge": 0.31, "angle_from_the_leaving_atom": 67}, {"atoms": "Si2–O4", "group": "O(Si)", "length_ang": 1.661, "bond_order": 0.68, "charge": -1.02, "hydrogen_bonds_accepted": 0, "angle_from_the_leaving_atom": 79}, {"atoms": "Si2–O9", "group": "OH", "length_ang": 1.669, "bond_order": 0.71, "charge": -0.9, "hydrogen_bonds_accepted": 1, "angle_from_the_leaving_atom": 85}], "other_changing_bonds": [{"atoms": "O8–H20", "length_ang": 1.043, "bond_order": 0.63}]}, "the products' complex"], "barrier_at_25_C_kJ_per_mol": {"ωB97M-V": 45.0, "PBE0-D3(BJ)": 44.9, "r²SCAN-D4": 40.3, "LC-ωPBE-D3(BJ)": 45.6, "CCSD(T)": 54.4, "ωB97M-V in C-PCM": 40.0}}, "net_reaction": {"about": "That bond's reaction with the neutral reagent, between separate molecules in the continuum with no explicit water, each at 1 mol/L but for water, which is pure. Against eight measured equilibria, ωB97M-V's net reactions are 28 kJ/mol (109%) too favourable for the four in which HF replaces a borate's OH, and 6 (47%) off on average for the rest.", "smiles": "O + O[SiH]([SiH3])O[SiH3] >> O[Si](O)([SiH3])O[SiH3] + [H][H]", "free_energy_at_25_C_kJ_per_mol": {"ωB97M-V": -92.2, "PBE0-D3(BJ)": -83.9, "r²SCAN-D4": -97.3, "LC-ωPBE-D3(BJ)": -87.3, "CCSD(T)": -90.9, "ωB97M-V in C-PCM": -100.3}, "energy_without_thermal_terms_by_ωB97M-V_kJ_per_mol": -78.6}, "starts_in_the_search": 8535, "series": ["Si(SiH₃)(OH)R–H, in which what changes is the group R on the centre", "Si(OSiH₃)(SiH₃)(OH)–H with each etchant"], "structures_ang": {"the separate cluster": ["O -1.213 -0.169 -2.061", "Si 0.010 -0.649 -1.052", "Si -0.849 -1.647 0.899", "O 0.959 0.625 -0.632", "Si 1.264 1.883 0.386", "H -1.956 0.335 -1.693", "H 0.828 -1.554 -1.887", "H -1.585 -2.894 0.562", "H -1.786 -0.712 1.577", "H 0.251 -1.982 1.843", "H 0.711 3.131 -0.191", "H 2.731 2.011 0.545", "H 0.635 1.622 1.704"], "the reactants' complex": ["O 0.270 -0.959 -0.059", "Si 1.384 0.080 -0.559", "Si 1.606 1.867 0.966", "O 0.987 0.760 -2.031", "Si -0.340 1.227 -2.881", "H 2.711 -0.561 -0.802", "O -0.700 -2.759 -1.766", "O -2.064 0.120 0.633", "O -1.177 -0.042 3.300", "O 0.637 -1.983 2.365", "H -0.329 -2.079 -1.133", "H 1.997 1.390 2.322", "H 0.319 2.605 1.109", "H 2.635 2.859 0.536", "H -1.216 2.092 -2.049", "H -1.119 0.043 -3.323", "H 0.116 1.985 -4.069", "H -1.117 -2.233 -2.465", "H -1.192 -0.275 0.334", "H -2.076 1.012 0.255", "H -1.579 0.122 2.418", "H -0.520 -0.747 3.104", "H 0.258 -2.875 2.371", "H 0.510 -1.649 1.427"], "saddle 1": ["O -0.766 1.293 -0.098", "Si -0.807 -0.301 -0.526", "Si 0.975 -1.526 0.377", "O -2.228 -0.869 0.117", "Si -3.004 -1.279 1.506", "H -0.983 -0.471 -1.988", "O -2.358 2.318 1.887", "O 4.146 -0.776 -1.812", "O 1.782 0.362 -1.795", "O 1.462 2.470 -0.634", "H 0.098 1.817 -0.248", "H 0.486 -2.363 1.517", "H 1.565 -2.469 -0.608", "H 2.045 -0.654 0.925", "H -2.138 -1.036 2.686", "H -3.359 -2.718 1.453", "H -4.245 -0.478 1.630", "H -1.795 1.958 1.162", "H 3.227 -0.353 -1.814", "H -3.253 2.328 1.518", "H 1.677 1.493 -1.208", "H 1.408 0.454 -2.683", "H 4.002 -1.678 -1.491", "H 2.062 2.479 0.126"], "intermediate 1": ["O -1.401 1.217 1.348", "Si -0.166 -0.014 0.973", "Si 1.047 1.482 -0.383", "O 1.155 -1.255 0.527", "Si 2.321 -1.850 1.500", "H 0.149 -0.234 2.421", "O 1.094 -2.163 -2.036", "O -2.672 2.564 -0.592", "O -2.497 0.127 -1.991", "O -1.332 -1.049 0.279", "H -2.063 0.926 1.994", "H 1.183 0.944 -1.769", "H 0.501 2.865 -0.525", "H 2.441 1.639 0.130", "H 3.130 -0.770 2.132", "H 3.238 -2.700 0.694", "H 1.764 -2.685 2.601", "H 0.883 -1.384 -2.572", "H -2.188 2.106 0.152", "H -2.065 3.255 -0.895", "H -2.105 -0.353 -1.228", "H -2.607 1.037 -1.641", "H -0.941 -1.887 -0.011", "H 1.132 -1.817 -1.109"], "saddle 2": ["O -1.281 -0.417 -1.260", "Si -0.497 0.772 -0.403", "Si 1.413 1.702 -1.341", "O -1.682 1.965 -0.576", "Si -2.066 3.413 0.079", "H 1.170 -0.635 -0.318", "O 0.284 -2.771 -0.949", "O 0.141 -3.774 1.612", "O 1.383 -1.263 2.080", "O -0.539 0.614 1.250", "H -0.842 -1.288 -1.304", "H 1.871 0.883 -2.496", "H 2.512 1.753 -0.339", "H 1.267 3.104 -1.864", "H -2.855 3.245 1.328", "H -0.844 4.196 0.402", "H -2.881 4.176 -0.899", "H 0.792 -3.178 -1.668", "H 0.145 -3.527 0.655", "H -0.795 -3.795 1.861", "H 1.481 -1.073 1.102", "H 0.951 -2.146 2.084", "H 0.797 -1.922 -0.694", "H 0.076 -0.034 1.658"], "intermediate 2": ["O 0.967 1.589 -0.280", "Si -0.579 1.387 0.203", "Si -1.814 3.306 -0.311", "O -1.247 0.092 -0.574", "Si -1.423 -0.764 -1.964", "H 2.630 0.097 0.545", "O 1.944 -1.896 -0.778", "O 0.264 -2.927 1.109", "O 1.186 -0.682 2.512", "O -0.694 1.107 1.819", "H 1.703 0.939 0.070", "H -1.807 3.543 -1.780", "H -1.248 4.511 0.354", "H -3.230 3.161 0.122", "H -1.436 -2.209 -1.637", "H -2.710 -0.398 -2.606", "H -0.314 -0.476 -2.906", "H 2.263 -1.085 -0.269", "H 0.839 -2.625 0.360", "H -0.644 -2.784 0.801", "H 1.831 -0.390 1.807", "H 0.815 -1.516 2.141", "H 2.744 -2.426 -0.922", "H -0.041 0.445 2.184"], "saddle 3": ["O 0.979 1.557 -0.260", "Si -0.560 1.381 0.206", "Si -1.821 3.286 -0.308", "O -1.257 0.085 -0.561", "Si -1.405 -0.759 -1.960", "H 2.599 0.170 0.480", "O 1.927 -1.907 -0.805", "O 0.244 -2.891 1.113", "O 1.205 -0.686 2.528", "O -0.710 1.106 1.827", "H 1.801 0.844 0.117", "H -1.830 3.518 -1.779", "H -1.267 4.507 0.338", "H -3.238 3.145 0.131", "H -1.420 -2.209 -1.650", "H -2.683 -0.394 -2.622", "H -0.284 -0.461 -2.884", "H 2.233 -1.082 -0.332", "H 0.815 -2.609 0.354", "H -0.664 -2.729 0.816", "H 1.837 -0.378 1.831", "H 0.827 -1.511 2.140", "H 2.730 -2.438 -0.917", "H -0.056 0.455 2.200"], "the products' complex": ["O -1.202 -0.170 -0.171", "Si -0.237 0.476 0.917", "Si 2.001 0.412 0.192", "O -0.597 2.066 1.244", "Si -0.991 3.477 0.503", "H 1.279 -2.099 -2.592", "O -1.102 0.929 -2.585", "O -1.061 -2.776 -0.377", "O -0.100 -2.959 2.171", "O -0.328 -0.223 2.421", "H 0.703 -1.602 -2.640", "H 2.165 1.031 -1.156", "H 2.493 -0.991 0.080", "H 2.939 1.124 1.108", "H 0.007 3.812 -0.545", "H -2.333 3.389 -0.124", "H -1.001 4.549 1.527", "H -0.180 1.205 -2.694", "H -1.122 -1.766 -0.341", "H -0.403 -2.958 -1.065", "H 0.832 -3.224 2.154", "H -0.398 -3.005 1.225", "H -1.130 0.509 -1.673", "H -0.232 -1.207 2.419"], "saddle 4": ["O 1.506 1.731 -0.450", "Si 0.831 0.208 -0.447", "Si 2.225 -1.097 -1.755", "O -0.697 0.478 -1.039", "Si -1.973 -0.508 -1.398", "H 0.060 -1.961 -0.735", "O -0.653 1.648 2.688", "O -0.036 -2.745 1.481", "O 0.779 -0.151 1.182", "O -0.021 3.617 0.886", "H 0.984 2.449 -0.015", "H 2.747 -2.260 -0.990", "H 1.511 -1.579 -2.966", "H 3.442 -0.376 -2.268", "H -2.463 -1.287 -0.238", "H -1.741 -1.382 -2.570", "H -3.059 0.443 -1.776", "H -1.580 1.367 2.662", "H -0.971 -2.813 1.731", "H -0.051 -2.509 0.466", "H -0.161 0.949 2.191", "H 0.475 -1.060 1.426", "H -0.352 2.984 1.571", "H -0.802 3.852 0.363"]}, "run_times": ["search by a learned potential (OrbMol-v2) plus a model of solvation (24 atoms): 599 s on 32 vCPUs (AMD EPYC).", "convergence of saddles, with the descents to their ends, by B3LYP-D4 in C-PCM water, in PySCF, 4 runs (24 atoms): 511 to 623 s each on 8 vCPUs (AMD EPYC).", "relaxation of the lowest candidates by B3LYP-D4 in C-PCM water, in PySCF, 4 runs (24 atoms): 310 to 345 s each on 8 vCPUs (AMD EPYC, Intel Xeon).", "vibrations by B3LYP-D4 in C-PCM water, in PySCF, 9 runs (14 to 24 atoms): 86 to 715 s each on 16 vCPUs (AMD EPYC, Intel Xeon).", "search by a learned potential (OrbMol-v2) plus a model of solvation, 3 runs (11 to 14 atoms): 121 to 298 s each on 16 vCPUs (AMD EPYC).", "relaxation of the lowest candidates by B3LYP-D4 in C-PCM water, in PySCF, 5 runs (2 to 14 atoms): 12 to 145 s each on 4 vCPUs (AMD EPYC).", "vibrations by B3LYP-D4 in C-PCM water, in PySCF, 4 runs (2 to 13 atoms): 4 to 256 s each on 4 vCPUs (AMD EPYC).", "search by a learned potential (OrbMol-v2) plus a model of solvation, 2 runs (2 to 3 atoms): 10 to 13 s each on 4 vCPUs (AMD EPYC).", "def2-TZVPD single points in PySCF, in four functionals in SMD water, and in ωB97M-V also in C-PCM and a vacuum, 13 runs (2 to 24 atoms): 5 to 639 s each on 4 vCPUs (AMD EPYC, Intel Xeon).", "ωB97M-V/def2-QZVPPD single point in SMD water, in PySCF, 8 runs (24 atoms): 284 to 391 s each on 8 vCPUs (AMD EPYC, Intel Xeon).", "ωB97M-V/def2-QZVPPD single point in SMD water, in PySCF, 2 runs (11 to 13 atoms): 61 to 92 s each on 4 vCPUs (AMD EPYC)."]}